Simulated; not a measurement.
{"formula": "La2Rh3IrSi4", "space_group": "P-4m2", "property": "orbital make-up of the electronic states", "method": {"name": "r²SCAN, with Löwdin's projections of the states", "program": "our DFT code", "known_error": "In our tests on 61 crystals, our DFT code and VASP agreed within 0.05 eV on a centre and 1 point on a share nine times in ten, but another choice of orbitals often changes a share by 10 to 60% of itself, and typically moves a centre by 0.1 eV, or by 0.3 for an early metal's d and 0.7 for a metal's p."}, "notes": ["Our DFT code projects the states on free atoms' orbitals, made orthogonal by Löwdin's method, and our own script averages over energy, so counts and shares are approximate.", "A shell's centre is the mean energy of the middle 80% of its filled states, over all its element's atoms, and its marks are the means around their 10% and 90% points. Its count includes its share of the bonds, so a formally empty shell has one too.", "Energies are from the Fermi level, and states are counted down to −12 eV, or −17 for La 5d and Si 3p. A shell may have gaps between its marks, so its centre is a mean and needn't be a level. Weight in a distant band can pull a mark far out, and the centre too.", "Densities of states are of both spins, and are converged to about 5%, except beside narrow peaks and in dips. Those at the Fermi level are averaged over about 0.1 eV, so beside a steep edge they take in its tail.", "The rest of the states lies in shells that aren't named, such as most elements' outer s, or in no orbital, as between the atoms. Most metals' empty p shells aren't projected on, so their neighbours' counts and shares take in part of that weight.", "The d shell of La is wide enough to take in part of the neighbours' states, so its weight in the filled states and at the Fermi level can be too high.", "The f shell of La is empty in the free atom, so its count is mixed in from other states, and its weight in the filled states and at the Fermi level depends much on the projection.", "These states are calculated without spin–orbit coupling, which would split Ir 5d."], "values": {"filled_shells": {"La 5d": {"electrons_per_atom": 2.2, "centre_eV": -2.89, "lower_mark_eV": -8.0, "upper_mark_eV": -0.3}, "La 4f": {"electrons_per_atom": 0.2, "centre_eV": -2.06, "lower_mark_eV": -5.4, "upper_mark_eV": -0.2}, "Rh 4d": {"electrons_per_atom": 8.4, "centre_eV": -3.04, "lower_mark_eV": -5.2, "upper_mark_eV": -1.3}, "Ir 5d": {"electrons_per_atom": 8.0, "centre_eV": -3.43, "lower_mark_eV": -5.7, "upper_mark_eV": -1.7}, "Si 3p": {"electrons_per_atom": 2.7, "centre_eV": -3.66, "lower_mark_eV": -6.9, "upper_mark_eV": -0.6}}, "states_at_the_fermi_level_per_eV_per_atom": 0.64, "mean_states_per_eV_per_atom_in_ranges_from_the_fermi_level": {"−1.5 to 0 eV": 0.53, "−0.3 to 0 eV": 0.61, "0 to 0.3 eV": 0.49, "0 to 1.5 eV": 0.45}, "shares_at_the_fermi_level_percent": {"Si 3p": 29, "La 5d": 27, "Rh 4d": 24, "Ir 5d": 5, "La 4f": 3, "the rest": 12}, "states_at_the_fermi_level_per_eV_per_atom_of_its_element": {"La 5d": 0.86, "La 4f": 0.1, "Rh 4d": 0.51, "Ir 5d": 0.33, "Si 3p": 0.46}}, "structure": {"cell": {"a": 4.193, "c": 9.984}, "sites": [["La", "2g", 0, 0.5, 0.2572], ["Rh", "1a", 0, 0, 0], ["Rh", "2g", 0, 0.5, 0.6252], ["Ir", "1b", 0.5, 0.5, 0], ["Si", "1c", 0.5, 0.5, 0.5], ["Si", "1d", 0, 0, 0.5], ["Si", "2g", 0, 0.5, 0.8744]], "relaxed_in": "r²SCAN", "starting_structure": "a calculated one from the Alexandria database"}, "ground_state": {"method": "r²SCAN", "program": "our DFT code", "energy_above_hull_meV_per_atom": 47, "magnetic_order": "none"}, "notes_on_the_results": {"notes": ["Within 1.5 eV of the Fermi level the density of states, per eV and atom and averaged over about 0.1 eV, is highest (0.67) at −0.05 eV. Within 1.5 eV of the Fermi level it is lowest (0.32) at the upper end of that range.", "The remaining notes are on the crystal's structure and ground state.", "Another structure of this formula, one built by analogy with a form of Nd₂RuRh₃Si₄, in space group P-4m2 too but with its atoms arranged differently, lies 47 meV per atom below the crystal."]}, "run_times": {"this_property": ["Our DFT code, r²SCAN single point with density of states (10 atoms, 324 k-points, 1,792-point k-mesh for the density of states): 51 s on 16 vCPUs (Intel Xeon)."]}}